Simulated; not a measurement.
{"material": "amorphous SiO₂/largely crystalline HfO₂ with an oxide layer of 75% Li and 25% Ga", "family": "dipole layers between amorphous silica and largely crystalline hafnia", "design": {"dopant": "Li", "codopant": "Ga", "share": 25}, "added_cations_1e14_per_cm2": {"Ga": 1.81, "Li": 5.44}, "method": "Learned potentials made this structure. NEP89 quenched the two films, and PET-MAD relaxed them, and then, with every mass set to 25 u, melted the middle of the stack at 5000 K, held it at 3200 K for 4.5 ps, cooled it to 1400 K in 9 ps and then to 100 K, and relaxed it. r²SCAN at 500 eV (PAW, Γ point, dipole correction) then relaxed it for up to 12 steps, towards 0.12 eV/Å. Atoms tagged 0 stayed where the potentials put them, and those tagged 2 moved as one body. The undoped stacks' and crystalline oxides' values were calculated beforehand in the DFT code, with the same PAW files. A threshold shift is the vacuum step of a blank, which is the same stack with a layer of HfO₂, less this stack's.", "check_against_measurements": "This method missed its check: for six elements, differences between mean shifts were 0.32 V off, where 0.25 was allowed and predicting no change gives 0.44. That supports a large change's direction, and not its size. The other quantities are unchecked. No measured shift was compared for Ga. No measured shift was compared for Li.", "limits": "There is no silicon channel, gate metal or fixed charge, and the layer was put at the interface by hand. The potentials have no explicit long-range electrostatics. PET-MAD's energies favour large dipoles more than r²SCAN's do, so it probably exaggerates differences between layers. The slab's free faces can set its gap. The melt's height is fixed by an assumed volume for each oxide, which the added thickness mostly repeats.", "note": "This is one small glass. Its step scatters from glass to glass by 0.6 to 1.2 V, depending on the layer, so only the mean of many is a prediction. A state's shares are as the DFT code divides it among the atoms, and another division would give other shares.", "zero_of_the_shifts": "The blank only adds HfO₂ to HfO₂, which should shift nothing, yet its vacuum step lies 0.26 ± 0.05 V from that of the stack with no layer, for an unknown cause. So the zero of these shifts is unsure by about that much, and those from the blank were mostly more negative than the measured ones.", "threshold_shift_of_all_cells_V": {"mean": -0.715, "standard_error": 0.075, "cells": 126, "mean_from_the_stack_with_no_layer": -0.449}, "r2SCAN": {"vacuum_step_hafnia_less_silica_eV": -0.758, "slab_gap_eV": 4.417, "highest_filled_state_shares": {"O": 0.95, "Si": 0.0, "Hf": 0.04, "Li": 0.0, "Ga": 0.01}, "lowest_empty_state_shares": {"O": 0.39, "Si": 0.0, "Hf": 0.6, "Li": 0.0, "Ga": 0.0}, "threshold_shift_V": -0.207, "largest_force_left_eV_per_angstrom": 0.101, "dopants": {"Ga": {"effective_coordination_number": 4.68, "oxygen_bond_angstrom": 1.917, "share_of_its_oxygens_on_Si": 0.6, "share_of_its_oxygens_on_Hf": 0.5}, "Li": {"effective_coordination_number": 3.15, "oxygen_bond_angstrom": 1.964, "share_of_its_oxygens_on_Si": 0.63, "share_of_its_oxygens_on_Hf": 0.53}}, "Si_O_Si_bridges": 37, "oxygens_on_one_Si": 22, "O_O_bonds": 0}, "HSE06_on_that_structure": {"vacuum_step_hafnia_less_silica_eV": -0.893, "slab_gap_eV": 5.48}, "structure_from_the_learned_potentials": {"cell_angstrom": [10.5, 10.5, 28.0], "elements": "O Si Si Si O O O Si O O O O O O O Si O O Si Si O O Si O O Si O O Si O Si O Si O Si O O O Si O O O O O Si Si O O O Si O O O O Si O O Si O O O O O Si O Si O Si Si Si O O O O Hf O O O Hf Hf O Hf O Hf Hf O O Hf O O O O Hf O O O O Hf Hf O O O Hf O O Hf O O O O Hf O Hf Hf O O Hf Hf Hf O O O O O O O O O Hf O O Hf Hf Hf Hf O O O O Hf O O O O O Li Ga Li O Ga Li O O Li Li O Li O", "tags": "00010101100101010011101101110001011110000001000010010101011110101100010112121211111222221212111212222222112122211212121121221211112122121122211111111111111111", "positions_angstrom": [[7.743, 0.365, 5.828], [9.655, 6.299, 8.447], [7.18, 1.645, 6.703], [8.337, 7.379, 11.257], [1.966, 5.513, 6.03], [2.795, 4.188, 9.962], [10.245, 7.582, 7.662], [2.71, 8.495, 10.345], [1.708, 8.783, 11.678], [6.762, 8.245, 5.633], [7.498, 1.3, 8.281], [0.102, 0.118, 10.98], [8.402, 5.485, 7.796], [2.569, 1.104, 10.795], [0.429, 5.288, 8.368], [8.015, 6.584, 14.126], [3.124, 0.401, 7.054], [3.268, 7.054, 7.792], [2.849, 0.038, 16.697], [4.171, 3.965, 13.243], [6.782, 7.741, 11.291], [9.973, 4.476, 6.076], [3.351, 5.548, 10.7], [3.8, 5.308, 12.275], [5.882, 6.712, 7.621], [9.689, 2.418, 12.368], [9.328, 8.658, 11.591], [7.196, 10.108, 10.354], [1.796, 0.036, 7.924], [5.55, 1.588, 6.504], [4.544, 6.226, 8.379], [2.377, 6.839, 10.409], [3.195, 3.532, 8.471], [9.095, 6.696, 9.947], [3.664, 1.21, 11.986], [1.417, 10.197, 15.983], [3.017, 0.382, 13.197], [1.057, 1.199, 8.819], [6.973, 10.341, 8.83], [4.412, 6.795, 5.494], [4.245, 4.676, 7.996], [9.366, 8.758, 5.642], [4.045, 2.17, 8.579], [3.816, 9.862, 15.529], [7.913, 9.271, 6.222], [8.308, 4.665, 6.399], [7.144, 5.593, 5.595], [2.264, 9.379, 8.97], [5.151, 0.798, 11.563], [2.872, 6.86, 6.214], [5.365, 10.351, 8.472], [4.72, 6.112, 9.981], [7.734, 9.245, 7.871], [4.202, 8.789, 10.802], [6.051, 6.814, 6.009], [0.241, 2.573, 11.08], [7.751, 3.126, 6.373], [0.22, 9.358, 11.988], [6.466, 7.06, 14.156], [5.813, 2.311, 16.595], [8.402, 1.472, 12.153], [1.903, 3.441, 7.459], [9.242, 3.906, 12.773], [0.908, 4.65, 6.936], [10.431, 2.038, 13.777], [0.975, 6.173, 15.543], [0.64, 10.018, 6.953], [0.274, 8.526, 6.462], [4.538, 0.976, 7.621], [1.042, 1.334, 10.422], [1.712, 7.989, 5.824], [10.308, 5.954, 16.636], [8.151, 5.135, 14.835], [2.233, 5.846, 20.685], [0.007, 2.344, 18.381], [10.206, 2.351, 20.478], [4.177, 7.051, 18.042], [2.234, 9.347, 20.688], [4.896, 2.466, 18.331], [2.651, 5.913, 18.45], [8.713, 1.662, 17.982], [9.688, 6.741, 18.275], [1.23, 7.304, 18.826], [3.699, 9.346, 22.085], [6.364, 0.603, 20.983], [7.479, 2.354, 20.686], [4.951, 5.852, 20.501], [6.364, 7.6, 20.984], [3.158, 1.642, 16.953], [4.994, 0.6, 22.458], [9.725, 8.571, 17.489], [7.81, 4.103, 22.502], [10.007, 9.158, 15.597], [6.124, 3.952, 18.894], [1.027, 4.145, 18.852], [7.476, 9.352, 20.688], [8.598, 6.421, 12.568], [3.699, 2.345, 22.085], [8.956, 2.351, 22.066], [10.248, 7.601, 22.433], [7.808, 0.604, 22.501], [10.205, 5.85, 20.478], [3.698, 5.846, 22.083], [4.951, 9.351, 20.502], [0.317, 9.606, 13.567], [2.437, 9.25, 14.101], [2.551, 7.595, 22.501], [8.59, 0.012, 15.452], [2.551, 4.096, 22.501], [4.995, 7.597, 22.458], [1.12, 0.596, 20.966], [6.398, 9.793, 13.312], [6.056, 5.814, 18.099], [1.119, 4.096, 20.963], [6.204, 9.56, 16.587], [2.551, 0.595, 22.506], [7.396, 1.022, 16.723], [8.956, 5.85, 22.066], [2.483, 3.497, 16.306], [0.601, 5.152, 14.354], [10.25, 4.098, 22.434], [8.916, 7.727, 14.805], [10.247, 0.6, 22.434], [4.995, 4.099, 22.459], [3.566, 4.025, 17.996], [4.952, 2.353, 20.502], [5.946, 0.622, 18.713], [6.423, 7.73, 18.908], [5.168, 9.175, 18.336], [5.727, 5.19, 16.313], [2.234, 2.344, 20.687], [5.579, 8.792, 14.725], [1.119, 7.597, 20.963], [8.955, 9.35, 22.066], [9.694, 3.607, 14.799], [7.478, 5.851, 20.686], [0.532, 2.994, 16.391], [8.013, 5.863, 17.973], [7.809, 7.6, 22.5], [6.364, 4.102, 20.984], [10.204, 9.35, 20.478], [3.27, 9.773, 18.041], [0.974, 0.754, 18.816], [7.966, 2.664, 15.423], [3.997, 8.105, 13.69], [8.736, 0.179, 10.952], [6.595, 3.979, 15.284], [10.255, 5.398, 12.564], [1.256, 7.698, 15.115], [5.815, 9.497, 11.476], [8.041, 0.316, 13.641], [3.749, 2.79, 12.258], [2.244, 5.589, 16.442], [0.681, 9.383, 18.575], [5.3, 6.844, 12.481], [3.282, 3.823, 14.581], [6.558, 2.043, 12.086], [5.743, 3.845, 13.61]]}, "structure_after_r2SCAN": {"cell_angstrom": [10.5, 10.5, 28.0], "elements": "O Si Si Si O O O Si O O O O O O O Si O O Si Si O O Si O O Si O O Si O Si O Si O Si O O O Si O O O O O Si Si O O O Si O O O O Si O O Si O O O O O Si O Si O Si Si Si O O O O Hf O O O Hf Hf O Hf O Hf Hf O O Hf O O O O Hf O O O O Hf Hf O O O Hf O O Hf O O O O Hf O Hf Hf O O Hf Hf Hf O O O O O O O O O Hf O O Hf Hf Hf Hf O O O O Hf O O O O O Li Ga Li O Ga Li O O Li Li O Li O", "tags": "00010101100101010011101101110001011110000001000010010101011110101100010112121211111222221212111212222222112122211212121121221211112122121122211111111111111111", "positions_angstrom": [[7.743, 0.365, 5.828], [9.655, 6.299, 8.447], [7.18, 1.645, 6.703], [8.422, 7.498, 11.239], [1.966, 5.513, 6.03], [2.77, 4.206, 9.938], [10.245, 7.582, 7.662], [2.723, 8.487, 10.317], [1.764, 8.902, 11.631], [6.762, 8.245, 5.633], [7.498, 1.3, 8.281], [0.158, 0.344, 11.074], [8.402, 5.485, 7.796], [2.519, 1.61, 10.848], [0.429, 5.288, 8.368], [8.181, 6.804, 14.149], [3.124, 0.401, 7.054], [3.268, 7.054, 7.792], [2.977, 0.269, 16.613], [4.27, 4.102, 13.199], [6.848, 7.783, 11.295], [9.973, 4.476, 6.076], [3.295, 5.579, 10.669], [3.648, 5.321, 12.242], [5.882, 6.712, 7.621], [9.594, 2.685, 12.146], [9.427, 8.802, 11.455], [7.234, 10.14, 10.35], [1.796, 0.036, 7.924], [5.55, 1.588, 6.504], [4.544, 6.226, 8.379], [2.309, 6.858, 10.384], [3.195, 3.532, 8.471], [9.122, 6.731, 9.942], [3.734, 1.351, 11.885], [1.534, 10.415, 15.924], [3.064, 0.561, 13.099], [1.057, 1.199, 8.819], [6.973, 10.341, 8.83], [4.412, 6.795, 5.494], [4.245, 4.676, 7.996], [9.366, 8.758, 5.642], [4.045, 2.17, 8.579], [3.924, 10.096, 15.426], [7.913, 9.271, 6.222], [8.308, 4.665, 6.399], [7.144, 5.593, 5.595], [2.264, 9.379, 8.97], [5.021, 0.681, 11.229], [2.872, 6.86, 6.214], [5.365, 10.351, 8.472], [4.688, 6.106, 9.979], [7.734, 9.245, 7.871], [4.239, 8.678, 10.71], [6.051, 6.814, 6.009], [0.081, 2.796, 10.812], [7.751, 3.126, 6.373], [0.29, 9.506, 11.957], [6.655, 7.338, 14.191], [5.948, 2.643, 16.495], [8.283, 1.782, 11.92], [1.903, 3.441, 7.459], [9.301, 4.182, 12.64], [0.908, 4.65, 6.936], [10.354, 2.189, 13.524], [1.116, 6.37, 15.433], [0.64, 10.018, 6.953], [0.274, 8.526, 6.462], [4.538, 0.976, 7.621], [1.006, 1.551, 10.385], [1.712, 7.989, 5.824], [10.509, 6.188, 16.585], [8.306, 5.335, 14.826], [2.427, 6.135, 20.574], [0.128, 2.63, 18.275], [10.4, 2.64, 20.368], [4.351, 7.332, 17.945], [2.428, 9.636, 20.577], [5.045, 2.765, 18.246], [2.818, 6.19, 18.292], [8.836, 1.96, 17.845], [9.868, 6.993, 18.196], [1.409, 7.564, 18.717], [3.894, 9.634, 21.975], [6.558, 0.891, 20.873], [7.673, 2.642, 20.576], [5.146, 6.14, 20.391], [6.558, 7.889, 20.873], [3.3, 1.869, 16.866], [5.189, 0.888, 22.348], [9.843, 8.832, 17.44], [8.004, 4.391, 22.392], [10.121, 9.416, 15.543], [6.304, 4.221, 18.798], [1.183, 4.411, 18.725], [7.671, 9.641, 20.578], [8.758, 6.656, 12.598], [3.894, 2.634, 21.975], [9.15, 2.639, 21.956], [10.443, 7.89, 22.322], [8.002, 0.892, 22.39], [10.399, 6.138, 20.368], [3.892, 6.134, 21.973], [5.145, 9.64, 20.392], [0.403, 9.743, 13.53], [2.554, 9.408, 14.037], [2.746, 7.884, 22.391], [8.702, 0.253, 15.38], [2.746, 4.384, 22.391], [5.189, 7.886, 22.348], [1.314, 0.884, 20.856], [6.454, 10.043, 13.189], [6.259, 6.097, 18.043], [1.314, 4.384, 20.853], [6.322, 9.851, 16.481], [2.745, 0.884, 22.396], [7.494, 1.284, 16.634], [9.15, 6.138, 21.955], [2.585, 3.69, 16.224], [0.691, 5.349, 14.256], [10.444, 4.386, 22.324], [9.106, 7.91, 14.835], [10.441, 0.889, 22.323], [5.189, 4.388, 22.349], [3.699, 4.269, 17.908], [5.146, 2.641, 20.392], [6.125, 0.913, 18.589], [6.619, 8.028, 18.803], [5.327, 9.445, 18.238], [5.875, 5.484, 16.285], [2.428, 2.633, 20.577], [5.704, 9.054, 14.639], [1.313, 7.885, 20.853], [9.149, 9.639, 21.956], [9.786, 3.761, 14.64], [7.672, 6.14, 20.576], [0.639, 3.192, 16.249], [8.205, 6.09, 17.892], [8.004, 7.889, 22.39], [6.558, 4.39, 20.874], [10.399, 9.639, 20.368], [3.433, 10.016, 17.948], [1.118, 1.052, 18.698], [8.018, 2.837, 15.201], [4.138, 8.286, 13.629], [8.754, 0.309, 10.949], [6.695, 4.243, 15.244], [10.394, 5.629, 12.496], [1.419, 7.893, 15.032], [5.802, 9.466, 11.414], [8.088, 0.827, 13.618], [4.373, 2.805, 12.253], [2.43, 5.786, 16.278], [0.651, 9.732, 18.514], [5.444, 6.768, 12.706], [3.287, 3.764, 14.431], [6.426, 1.925, 11.57], [5.752, 4.504, 13.648]]}, "run_times": ["melt and quench of 2 cells with the learned potential PET-MAD, 64 runs (158 atoms): 2,067 to 6,569 s each on 4 vCPUs (AMD EPYC, Intel Xeon).", "r²SCAN relaxation, 126 runs (158 atoms): 96 to 869 s each on 16 vCPUs (AMD EPYC, Intel Xeon).", "HSE06 single point, 4 runs (158 atoms): 362 to 880 s each on 16 vCPUs (AMD EPYC, Intel Xeon)."]}